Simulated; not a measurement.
{"formula": "LiSm2MnS5", "space_group": "Cmc2_1", "property": "band gap", "method": {"name": "HSE06, without phonons or spin–orbit coupling", "program": "our DFT code", "known_error": "In our tests on 44 magnetic insulators of 3d metals, HSE06 missed the measured gap, mostly an edge of absorption, by 0.7 eV on average, and was usually too wide."}, "notes": ["Whether the gap is direct is judged in the zone of the magnetic cell, which is twice as large as the crystal's primitive cell and folds its bands.", "Real 4f levels can lie within the gap, and absorb light below it.", "The remaining notes are on the crystal's structure and ground state.", "Sm is calculated as trivalent, with its 4f electrons held in the core, so their moment and levels are left out. Its PAW file is pslibrary's, regenerated with an added f projector that was set by agreement with VASP.", "Sm's empty 4f level may really lie below the conduction band, and narrow the gap.", "r²SCAN can choose the wrong magnetic order, or give one to a crystal that really has none."], "values": {"band_gap_eV": 1.04, "gap_type": "direct", "least_direct_gap_eV": 1.04}, "structure": {"cell": {"a": 3.889, "b": 16.977, "c": 10.678}, "sites": [["Li", "4a", 0, 0.2225, 0], ["Sm", "4a", 0, 0.1119, 0.3068], ["Sm", "4a", 0, 0.1228, 0.6877], ["Mn", "4a", 0, 0.4075, 0.487], ["S", "4a", 0, 0.0326, 0.0631], ["S", "4a", 0, 0.2993, 0.3421], ["S", "4a", 0, 0.3138, 0.6511], ["S", "4a", 0, 0.3585, 0.9988], ["S", "4a", 0, 0.4819, 0.3015]], "relaxed_in": "r²SCAN", "starting_structure": "a calculated one from the Alexandria database"}, "ground_state": {"method": "r²SCAN", "program": "our DFT code", "energy_above_hull_meV_per_atom": 0, "band_gap_eV": 0.67, "magnetic_order_without_4f_moments": "antiferromagnetic"}, "run_times": {"this_property": ["Our DFT code, HSE06 single point with band energies, 2 runs (36 atoms, 12 k-points, bands at 6 k-points, spin-polarised): 13 to 18 min each on 32 vCPUs (Intel Xeon).", "Our DFT code, PBEsol+U single point, 2 runs (36 atoms, 4 k-points, spin-polarised): 36 s each on 4 vCPUs (Intel Xeon).", "Our DFT code, PBEsol+U search for the lowest filling of the orbitals (36 atoms, 4 k-points, spin-polarised, light settings): 73 s on 4 vCPUs (Intel Xeon).", "Together these used 17 vCPU-hours."]}}